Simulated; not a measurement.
{"formula": "Cr2NbV3(PO4)6", "space_group": "P1", "property": "band gap", "method": {"name": "HSE06, without phonons or spin–orbit coupling", "program": "dft", "known_error": "In our tests on 44 magnetic insulators of 3d metals, HSE06 missed the measured gap, mostly an edge of absorption, by 0.7 eV on average, and was usually too wide."}, "notes": ["HSE06 can hold up moments and open a false gap in a compound that is really a metal, as many with one d electron or a mixed valence are.", "Coordinates of k are in the reciprocal axes of the conventional cell.", "The remaining notes are on the crystal's structure and ground state.", "r²SCAN+U can choose the wrong magnetic order, or give one to a crystal that really has none.", "With a U, an order of the d orbitals can distort a crystal far more than it really does."], "caution": "The crystal's structure or ground state is in some doubt; see the notes after the results.", "structure": {"cell": {"a": 8.475, "b": 8.477, "c": 8.625, "alpha": 91.89, "beta": 117.88, "gamma": 119.31}, "sites": [["Cr", "1a", 0, 0, 0], ["Cr", "1a", 0.0117, 0.5063, 0.5114], ["Nb", "1a", 0.3009, 0.8607, 0.1553], ["V", "1a", 0.2927, 0.3594, 0.6501], ["V", "1a", 0.7274, 0.1488, 0.871], ["V", "1a", 0.7336, 0.6496, 0.3702], ["P", "1a", 0.2219, 0.964, 0.7596], ["P", "1a", 0.2283, 0.4483, 0.9746], ["P", "1a", 0.5038, 0.7491, 0.5513], ["P", "1a", 0.5309, 0.2648, 0.4825], ["P", "1a", 0.7964, 0.5485, 0.0442], ["P", "1a", 0.8139, 0.0488, 0.2625], ["O", "1a", 0.0413, 0.2532, 0.9497], ["O", "1a", 0.0522, 0.7669, 0.6012], ["O", "1a", 0.1822, 0.9443, 0.9233], ["O", "1a", 0.1927, 0.1178, 0.6994], ["O", "1a", 0.2002, 0.4452, 0.786], ["O", "1a", 0.205, 0.6138, 0.0215], ["O", "1a", 0.3159, 0.5901, 0.5594], ["O", "1a", 0.3664, 0.0971, 0.2892], ["O", "1a", 0.392, 0.3174, 0.501], ["O", "1a", 0.3924, 0.8116, 0.3872], ["O", "1a", 0.4397, 0.4929, 0.1327], ["O", "1a", 0.4456, 0.01, 0.8357], ["O", "1a", 0.5797, 0.9933, 0.189], ["O", "1a", 0.5905, 0.5138, 0.885], ["O", "1a", 0.6251, 0.688, 0.5131], ["O", "1a", 0.6388, 0.2021, 0.6346], ["O", "1a", 0.6697, 0.9145, 0.7368], ["O", "1a", 0.7068, 0.4227, 0.459], ["O", "1a", 0.8294, 0.571, 0.2362], ["O", "1a", 0.8347, 0.8951, 0.3305], ["O", "1a", 0.8394, 0.3999, 0.0146], ["O", "1a", 0.8449, 0.0601, 0.1002], ["O", "1a", 0.9701, 0.2442, 0.4197], ["O", "1a", 0.9872, 0.7545, 0.0717]], "relaxed_in": "r²SCAN+U (U = 1 eV on Cr and 1 eV on V)", "starting_structure": "a calculated one from the Materials Project"}, "values": {"band_gap_eV": 2.21, "gap_type": "direct", "valence_top_at": "Γ", "conduction_bottom_at": "Γ", "least_direct_gap_eV": 2.21, "sizes_of_the_largest_moments_within_atomic_spheres_μB": {"Cr": 3.26, "V": 1.52}}, "ground_state": {"method": "r²SCAN+U", "program": "dft", "energy_above_hull_meV_per_atom": 43, "band_gap_eV": 0.97, "magnetic_order": "ferrimagnetic", "kind_of_order_is_decided_in_this_method": false}, "notes_on_the_results": {"notes": ["Both edges belong to the minority spin.", "The conduction bands are as low at the zone-boundary point k = (0, 0.5, 0), to within 0.01 eV.", "The remaining notes are on the crystal's structure and ground state.", "The crystal's relaxation began in space group R3 with 36 atoms in the primitive cell, and didn't keep that symmetry.", "The magnetic order is undecided, since the lowest states are too close to rank with confidence."]}, "run_times": {"this_property": ["HSE06 single point with band energies (36 atoms, 3×3×3 k-mesh, bands at 11 k-points, spin-polarised): 2.6 min on 32 vCPUs (AMD EPYC)."]}}